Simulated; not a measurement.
{"formula": "FeRh12Pt3", "space_group": "P4/mmm", "property": "electric field gradients and quadrupole couplings", "method": {"name": "r²SCAN", "program": "dft", "known_error": "In our tests on 74 crystals, none a known magnet or with a U, 83 quadrupole couplings lay typically 10% from the measured ones, but small ones can be far off, and in four salts with nearly degenerate d orbitals Fe's Mössbauer splittings were mostly 1.6 to 3 times too large."}, "notes": ["Spin–orbit coupling is left out, which can move the gradients at and beside Pt. In our tests it moved some heavy elements' by next to nothing, and Bi's in Bi₂Se₃ by over half.", "The gradients are those of the magnetic state, whose order, uneven filling of the orbitals or slight distortion can give a site a gradient or an asymmetry that the structure's symmetry forbids.", "The remaining notes are on the crystal's structure and ground state.", "r²SCAN puts the magnetic metals Cr, Fe and Co too low in energy beside many of their compounds, so one that has been made can seem unstable, most of all where that element is among its competing phases.", "r²SCAN can give a metal moments that are too large, or that the real one lacks, and can choose the wrong order."], "caution": "Some of these results are doubtful; see the notes after them.", "structure": {"cell": {"a": 3.824, "c": 15.271}, "sites": [["Fe", "1a", 0, 0, 0], ["Rh", "1c", 0.5, 0.5, 0], ["Rh", "1d", 0.5, 0.5, 0.5], ["Rh", "2h", 0.5, 0.5, 0.2476], ["Rh", "4i", 0, 0.5, 0.1213], ["Rh", "4i", 0, 0.5, 0.3739], ["Pt", "1b", 0, 0, 0.5], ["Pt", "2g", 0, 0, 0.2494]], "relaxed_in": "r²SCAN", "starting_structure": "a calculated one from the Alexandria database"}, "values": {"sites": null}, "ground_state": {"method": "r²SCAN", "program": "dft", "energy_above_hull_meV_per_atom": 35, "magnetic_order": "ferromagnetic", "kind_of_order_is_decided_in_this_method": false}, "notes_on_the_results": {"notes": ["The gradients are for atoms at rest. Vzz is the tensor's principal value of largest size, in 10²¹ V/m², and η its asymmetry. A site's number counts its element's sites in the structure's order. None is given as a value, since a gradient at Pt didn't settle.", "The gradient at Pt1 didn't settle, since its Vzz of about −0.11 changes by 0.16 on a coarser mesh of k-points.", "The gradient at Pt2 didn't settle, since its Vzz of about +0.44 changes by 0.26 on a coarser mesh of k-points.", "Vzz at other sites: Fe −0.90, Rh1 −0.47, Rh2 +0.13, Rh3 +0.54, Rh4 +0.54, Rh5 +0.13. Vzz at Rh1, Rh2, Rh3 and Rh5 is unsure, since it changes much with the k-points.", "At another element's site that isn't called unsure, a coarser mesh of k-points may change the gradient by up to a quarter, or by 0.04 × 10²¹ V/m² where it is small.", "The remaining notes are on the crystal's structure and ground state.", "The magnetic order is undecided, since the lowest states are too close to rank with confidence."]}, "run_times": {"this_property": ["r²SCAN single point with electric field gradients, 2 runs (16 atoms, spin-polarised, 800 eV cutoff): 3.2 min (392 k-points) and 3.9 min (864 k-points) on 16 vCPUs (Intel Xeon)."]}}